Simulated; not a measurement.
{"formula": "CaLa3Y2Te6", "space_group": "C2/m", "property": "plasma frequency and Fermi velocity", "method": {"name": "r²SCAN+rVV10", "program": "The DFT code and BoltzTraP2 26.3.1", "known_error": "In our tests on 28 metals, its plasma frequencies missed the measured ones by 13% in the median and were mostly too high, most of all in the magnets Fe and FeSn, at 1.7 and 2.6 times the measured."}, "notes": ["BoltzTraP2 interpolated the bands from 10112 irreducible k-points. The sums over the Fermi surface are at 300 K, without spin–orbit coupling. The plasma frequency is Drude's, unscreened. All electrons are taken to have one mean free path λ, which isn't calculated. Correlations that make electrons heavier are left out."], "structure": {"cell": {"a": 19.559, "b": 4.451, "c": 8.994, "beta": 104.07}, "sites": [["Ca", "2a", 0, 0, 0], ["La", "2c", 0, 0, 0.5], ["La", "4i", 0.3332, 0, 0.1695], ["Y", "4i", 0.3308, 0, 0.6617], ["Te", "4i", 0.1635, 0, 0.0931], ["Te", "4i", 0.1693, 0, 0.5739], ["Te", "4i", 0.4951, 0, 0.7569]], "relaxed_in": "r²SCAN+rVV10", "starting_structure": "a calculated one from the Alexandria database"}, "values": {"plasma_frequency_eV": 3.83, "rms_fermi_velocity_1e5_m_per_s": 5.5, "resistivity_times_mean_free_path_1e-16_ohm_m2": 19.7, "lowest_plasma_frequency_eV": 3.44, "highest_plasma_frequency_eV": 4.25, "resistivity_times_mean_free_path_along_best_axis_1e-16_ohm_m2": 16.6, "resistivity_times_mean_free_path_along_worst_axis_1e-16_ohm_m2": 23.7}, "ground_state": {"method": "r²SCAN+rVV10", "program": "dft", "energy_above_hull_meV_per_atom": 22, "magnetic_order": "none"}, "notes_on_the_results": {"notes": ["The plasma frequency is 4.25 eV along b, 3.76 at 17° from [10−1] and 3.44 at 24° from [101], with a root mean square of 3.83. On their own k-mesh, these sums have 0.59 states per eV and atom at the Fermi level.", "The resistivity times λ is 16.6 × 10⁻¹⁶ Ω m² along b, 20.1 at 2° from [10−1] and 23.7 at 24° from the normal to the ab plane, with a harmonic mean of 19.7."]}, "run_times": {"this_property": ["r²SCAN+rVV10 single point with band energies, 19 runs (12 atoms, 135 k-points): from 19 s (bands at 69 k-points) to 1.7 min (bands at 1,444 k-points) on 16 vCPUs (AMD EPYC), summing to 20 min.", "BoltzTraP2, band interpolation and Boltzmann transport, 4 runs (12 atoms, 7 bands): from 3 s (69 irreducible k-points) to 7 s (1,171 irreducible k-points) on 4 vCPUs (Intel Xeon), summing to 20 s.", "BoltzTraP2, band interpolation and Boltzmann transport, 2 runs (12 atoms, 7 bands): 48 s (3,554 irreducible k-points) and 4.4 min (10,112 irreducible k-points) on 32 vCPUs.", "Together these used 8.2 vCPU-hours."]}}